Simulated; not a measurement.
{"formula": "Fe2Ni2PdPt2", "space_group": "C2/m", "property": "magnetic ground state among collinear orders", "method": {"name": "r²SCAN", "program": "dft", "known_error": "On metals of V to Ni other than oxides and halides in our tests, it told rightly whether a magnet has a net moment or is an antiferromagnet in 82 of 96, made strong magnets' net moments 14% too large on average, and gave moments to 13 of 22 that have no magnetic order. Its competing phases and elements may have used any of our builds. Put on one zero, their energies agreed within 0.13 meV per atom in nine of ten, but about one magnetic run in fifty ended in another state."}, "notes": ["The moments are spins alone, and a site's is that within a sphere whose radius is about 0.4 of its atom's shortest bond.", "The values with spin–orbit coupling rest on a further run, with no atom moved and the spins started along c. All the others leave it out.", "Moments that are too large can reverse the polarisation's sign, as they do in iron.", "r²SCAN puts the magnetic metals Cr, Fe and Co too low in energy beside many of their compounds, so one that has been made can seem unstable, most of all where that element is among its competing phases.", "In our tests r²SCAN made most magnetic metals' net moments too large, a few by over half. A weak moment can be several times too large, and even a large one may not be real."], "caution": "Some of these results are doubtful; see the notes after them.", "values": {"magnetic_order": "ferromagnetic", "kind_of_order_is_decided_in_this_method": true, "net_moment_μB_per_formula_unit": 8.85, "magnetisation_T": 1.12, "site_moments_μB": {"Fe": 3.24, "Ni": 0.85, "Pd": 0.29, "Pt": 0.39}, "spin_polarisation_at_fermi_level_percent": -70, "with_spin_orbit": {"sizes_of_spin_moments_μB": {"Fe": 3.23, "Ni": 0.82, "Pd": 0.27, "Pt": 0.38}, "net_spin_moment_μB_per_formula_unit": 8.73}, "without_it_on_the_same_k_points": {"sizes_of_spin_moments_μB": {"Fe": 3.23, "Ni": 0.83, "Pd": 0.28, "Pt": 0.38}, "net_spin_moment_μB_per_formula_unit": 8.77}, "list_of_orders": [{"order": "parallel spins", "energy_meV_per_magnetic_atom": 0}, {"order": "spins opposed in none of the Fe–Fe pairs at 2.60 Å, none at 2.69 Å and all at 5.23 Å", "energy_meV_per_magnetic_atom": 48}, {"order": "spins opposed in none of the Fe–Fe pairs at 2.60 Å, 1/4 at 2.69 Å and half at 5.23 Å", "energy_meV_per_magnetic_atom": 76}, {"order": "spins opposed in all of the Fe–Fe pairs at 2.60 Å, none at 2.69 Å and all at 5.23 Å", "energy_meV_per_magnetic_atom": 85}]}, "structure": {"cell": {"a": 8.288, "b": 3.783, "c": 5.936, "beta": 98.39}, "sites": [["Fe", "4i", 0.1395, 0, 0.4241], ["Ni", "4i", 0.2909, 0, 0.8495], ["Pd", "2a", 0, 0, 0], ["Pt", "4i", 0.4171, 0, 0.2866]], "relaxed_in": "r²SCAN", "starting_structure": "a calculated one from the Alexandria database"}, "ground_state": {"method": "r²SCAN", "program": "dft", "energy_above_hull_meV_per_atom": 75}, "notes_on_the_results": {"notes": ["By their coarse meshes of k-points, the list's energies can be several meV off.", "The polarisation is averaged over about 0.1 eV, and is negative since it favours the minority spin.", "This is the lowest state found from 15 collinear starts. The list's distances and energies, per Fe or Ni atom, are from rougher runs with fewer k-points, on the structure relaxed from parallel spins. With the two compared states relaxed and with the full k-points, the best other state lies 47 meV per Fe or Ni atom higher. The list leaves out further states, from +101 up."]}}